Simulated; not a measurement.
{"material": "Na(110) on TiN(110) (rock salt structure)", "family": "metal films on conducting carbides and nitrides", "design": {"metal": "Na(110)", "substrate": "TiN(110)"}, "interface": "Na(110) on TiN(110) (rock salt structure)", "metal_structure": "bcc", "model": "A clean film on a clean face, at 0 K. It is strained to a common cell with at least six of its atoms to a layer, and never to a smaller one or a multiple of that, even where the two lattices match, so it usually meets the face at many different sites. The work of adhesion is the work to part them, or twice the metal's surface energy if that is less. The contact angle follows from it by the Young–Dupré equation.", "method": "r²SCAN+rVV10 with PAW at 450 eV, in the DFT code. The learned potential PET-MAD searched for the face's reconstruction and the film's placing, and DFT relaxed the lowest that it found, with the ceramic's lower half held and the film's outer layers rigid. There is no dipole correction. Each material's crystal and surface energy, and an insulator's band edges, were calculated once beforehand, and aren't among this design's timed runs.", "check_against_measurements": {"summary": "The work of adhesion was compared with published wetting, mostly read at second hand (Samsonov 1980, Xiao 1996, Nicholas 1998, Frage 2002, and others). Nearly all is of liquid drops, whose works were divided by 0.78, the median ratio of the liquids' measured tensions to the calculated surface energies. Only six pairs on these crystals were scored, too few for a verdict. Changes between Ag, Cu, Co and Ni on TiN were 0.89 J/m² off, against 1.68 for predicting none. The one change of substrate was 2.7 J/m² off, against a single doubtful angle for Co on ZrN, so the least change is supported only for a change of metal. On TiN and TiC, Ag, Cu, Co and Sn came out 0.5 to 1.2 J/m² too high. Pairs that reacted in the laboratory or were disputed were left out, though some are allowed here, such as Co on TiC. The angle was not scored, and the height is unchecked. Those six are all on the rock salt structure. Two that were found later, Cu on Mo₂C and Ag on Ti₂SnC, were missed by 0.1 and 0.2 J/m². The second was calculated to wet fully, so its value is just twice silver's surface energy. The other structures are unchecked, as are films of Sb, Bi and compounds.", "properties": {"work of adhesion": {"bar": "missed, with an error in a change of 1.30 J/m² where at most 0.45 was allowed, on 4 independent changes where 8 were needed", "least_change_taken_as_resolved": "1.5 J/m²"}}}, "caution": "Some of these results are doubtful; see the notes after them.", "work_of_adhesion_J_per_m2": 0.53, "work_to_part_J_per_m2": 1.51, "work_to_part_before_sides_relax_J_per_m2": 1.83, "work_to_part_by_PET_MAD_J_per_m2": 1.29, "contact_angle_degrees": 0, "metal_surface_energy_J_per_m2": 0.26, "ceramic_surface_energy_mean_of_both_faces_J_per_m2": 3.23, "first_layer_above_highest_ceramic_atom_angstrom": 1.9, "first_layer_to_nearest_ceramic_atom": {"Na–Ti": {"least_angstrom": 3.25, "mean_angstrom": 3.27}, "Na–N": {"least_angstrom": 2.41, "mean_angstrom": 2.42}}, "area_angstrom2": 75.7, "film_principal_strains": [0.0038, 0.0038], "angle_as_laid_between_film_shortest_in_plane_bond_and_face_shortest_repeat_degrees": 35.3, "k_mesh": [4, 3, 1], "structure_relaxed_by_PET_MAD": {"cell_angstrom": [[5.975, 4.225, 0.0], [-5.975, 8.45, 0.0], [0.0, 0.0, 29.714]], "elements": ["Ti", "Ti", "Ti", "Ti", "Ti", "Ti", "N", "N", "N", "N", "N", "N", "Ti", "Ti", "Ti", "Ti", "Ti", "Ti", "N", "N", "N", "N", "N", "N", "Ti", "Ti", "Ti", "Ti", "Ti", "Ti", "N", "N", "N", "N", "N", "N", "Ti", "Ti", "Ti", "Ti", "Ti", "Ti", "N", "N", "N", "N", "N", "N", "Ti", "Ti", "Ti", "Ti", "Ti", "Ti", "N", "N", "N", "N", "N", "N", "Ti", "Ti", "Ti", "Ti", "Ti", "Ti", "N", "N", "N", "N", "N", "N", "Na", "Na", "Na", "Na", "Na", "Na", "Na", "Na", "Na", "Na", "Na", "Na", "Na", "Na", "Na", "Na", "Na", "Na", "Na", "Na", "Na", "Na", "Na", "Na"], "positions_angstrom": [[-1.494, 6.337, 5.639], [-1.494, 10.562, 5.639], [1.494, 2.112, 5.639], [1.494, 6.337, 5.639], [1.494, 10.562, 5.639], [4.481, 6.337, 5.639], [-1.494, 4.226, 5.5], [-1.494, 8.451, 5.5], [-4.482, 8.451, 5.5], [1.494, 4.226, 5.5], [1.494, 8.451, 5.5], [4.481, 4.226, 5.5], [2.987, 8.45, 6.86], [-2.988, 8.45, 6.86], [5.974, 4.225, 6.86], [-0.001, 4.225, 6.86], [-0.001, 8.45, 6.86], [2.987, 4.225, 6.86], [-2.988, 6.338, 6.949], [2.988, 2.112, 6.949], [-0.0, 2.112, 6.949], [-0.0, 6.338, 6.949], [-0.0, 10.563, 6.949], [2.988, 6.338, 6.949], [-1.494, 6.338, 8.447], [-1.494, 10.563, 8.447], [1.494, 2.113, 8.447], [1.494, 6.338, 8.447], [-4.482, 6.338, 8.447], [-1.494, 2.113, 8.447], [-1.494, 4.225, 8.447], [-1.494, 8.45, 8.447], [-4.482, 8.45, 8.447], [1.494, 4.225, 8.447], [1.494, 8.45, 8.447], [4.481, 4.225, 8.447], [-2.99, 4.226, 9.968], [-2.99, 8.451, 9.969], [-0.003, 0.002, 9.968], [-0.002, 4.226, 9.969], [-0.002, 8.45, 9.968], [2.986, 4.226, 9.968], [-2.988, 6.338, 9.948], [2.987, 2.114, 9.948], [-0.0, 2.114, 9.948], [-0.0, 6.338, 9.948], [-0.0, 10.564, 9.947], [2.987, 6.338, 9.949], [-1.499, 6.337, 11.519], [-1.499, 10.564, 11.518], [1.49, 2.114, 11.52], [1.488, 6.338, 11.52], [1.488, 10.563, 11.517], [4.477, 6.338, 11.52], [-1.495, 4.223, 11.456], [-1.496, 8.448, 11.453], [-4.483, 8.449, 11.454], [1.492, 4.224, 11.456], [1.492, 8.448, 11.454], [4.48, 4.224, 11.455], [2.984, 8.449, 12.81], [-2.99, 8.449, 12.812], [0.0, 12.677, 12.813], [-0.004, 4.225, 12.815], [-0.005, 8.448, 12.809], [2.985, 4.228, 12.811], [-2.992, 6.335, 12.93], [2.985, 2.112, 12.93], [-0.002, 2.112, 12.934], [-0.005, 6.335, 12.934], [-0.002, 10.562, 12.93], [2.984, 6.336, 12.933], [4.483, 6.371, 14.925], [7.46, 10.528, 14.924], [4.453, 10.601, 14.927], [1.484, 10.527, 14.904], [1.515, 14.756, 14.928], [-1.49, 10.6, 14.895], [6.322, 6.69, 18.392], [3.373, 4.441, 18.089], [5.484, 10.135, 18.385], [2.463, 8.17, 18.112], [4.457, 13.559, 18.258], [1.378, 11.718, 18.283], [4.411, 7.371, 21.238], [7.398, 9.483, 21.238], [3.415, 10.892, 21.238], [0.427, 8.779, 21.238], [2.419, 14.412, 21.238], [-0.569, 12.3, 21.238], [6.402, 6.666, 24.214], [3.415, 4.554, 24.214], [5.407, 10.187, 24.214], [2.419, 8.075, 24.214], [4.411, 13.708, 24.214], [1.423, 11.596, 24.214]]}, "structure_relaxed_by_DFT": {"cell_angstrom": [[5.975, 4.225, 0.0], [-5.975, 8.45, 0.0], [0.0, 0.0, 29.714]], "elements": ["Ti", "Ti", "Ti", "Ti", "Ti", "Ti", "N", "N", "N", "N", "N", "N", "Ti", "Ti", "Ti", "Ti", "Ti", "Ti", "N", "N", "N", "N", "N", "N", "Ti", "Ti", "Ti", "Ti", "Ti", "Ti", "N", "N", "N", "N", "N", "N", "Ti", "Ti", "Ti", "Ti", "Ti", "Ti", "N", "N", "N", "N", "N", "N", "Ti", "Ti", "Ti", "Ti", "Ti", "Ti", "N", "N", "N", "N", "N", "N", "Ti", "Ti", "Ti", "Ti", "Ti", "Ti", "N", "N", "N", "N", "N", "N", "Na", "Na", "Na", "Na", "Na", "Na", "Na", "Na", "Na", "Na", "Na", "Na", "Na", "Na", "Na", "Na", "Na", "Na", "Na", "Na", "Na", "Na", "Na", "Na"], "positions_angstrom": [[-1.494, 6.337, 5.639], [-1.494, 10.562, 5.639], [1.494, 2.112, 5.639], [1.494, 6.337, 5.639], [1.494, 10.562, 5.639], [4.481, 6.337, 5.639], [-1.494, 4.226, 5.5], [-1.494, 8.451, 5.5], [-4.482, 8.451, 5.5], [1.494, 4.226, 5.5], [1.494, 8.451, 5.5], [4.481, 4.226, 5.5], [2.987, 8.45, 6.86], [-2.988, 8.45, 6.86], [5.974, 4.225, 6.86], [-0.001, 4.225, 6.86], [-0.001, 8.45, 6.86], [2.987, 4.225, 6.86], [-2.988, 6.338, 6.949], [2.988, 2.112, 6.949], [-0.0, 2.112, 6.949], [-0.0, 6.338, 6.949], [-0.0, 10.563, 6.949], [2.988, 6.338, 6.949], [-1.494, 6.338, 8.447], [-1.494, 10.563, 8.447], [1.494, 2.113, 8.447], [1.494, 6.338, 8.447], [-4.482, 6.338, 8.447], [-1.494, 2.113, 8.447], [-1.494, 4.225, 8.447], [-1.494, 8.45, 8.447], [-4.482, 8.45, 8.447], [1.494, 4.225, 8.447], [1.494, 8.45, 8.447], [4.481, 4.225, 8.447], [-2.986, 4.224, 9.975], [-2.987, 8.45, 9.974], [0.001, -0.0, 9.975], [0.001, 4.224, 9.976], [0.001, 8.449, 9.975], [2.988, 4.225, 9.976], [-2.988, 6.337, 9.951], [2.988, 2.112, 9.951], [0.0, 2.112, 9.952], [-0.0, 6.337, 9.952], [0.0, 10.562, 9.951], [2.988, 6.337, 9.952], [-1.493, 6.336, 11.514], [-1.491, 10.564, 11.512], [1.497, 2.114, 11.513], [1.495, 6.337, 11.513], [1.495, 10.562, 11.512], [4.483, 6.338, 11.513], [-1.493, 4.225, 11.456], [-1.493, 8.451, 11.455], [-4.48, 8.451, 11.455], [1.495, 4.226, 11.456], [1.494, 8.45, 11.456], [4.482, 4.226, 11.456], [2.988, 8.446, 12.796], [-2.986, 8.451, 12.794], [0.002, 12.68, 12.795], [0.001, 4.225, 12.795], [0.0, 8.446, 12.796], [2.99, 4.228, 12.796], [-2.987, 6.339, 12.932], [2.99, 2.112, 12.932], [0.003, 2.113, 12.938], [-0.001, 6.338, 12.938], [0.001, 10.563, 12.93], [2.989, 6.338, 12.934], [4.487, 6.376, 14.849], [7.461, 10.522, 14.845], [4.46, 10.594, 14.849], [1.492, 10.511, 14.819], [1.516, 14.754, 14.853], [-1.483, 10.619, 14.823], [6.273, 6.731, 18.101], [3.376, 4.389, 17.7], [5.567, 10.098, 18.092], [2.468, 8.259, 17.704], [4.486, 13.428, 17.882], [1.301, 11.842, 17.902], [4.413, 7.368, 20.886], [7.4, 9.48, 20.886], [3.417, 10.889, 20.886], [0.429, 8.776, 20.886], [2.421, 14.41, 20.886], [-0.567, 12.297, 20.886], [6.404, 6.664, 23.863], [3.417, 4.551, 23.863], [5.408, 10.185, 23.863], [2.421, 8.072, 23.863], [4.413, 13.706, 23.863], [1.425, 11.593, 23.863]]}, "work_of_adhesion_is_capped": "The calculated work to part is larger than the metal's own work of cohesion, so the work of adhesion is the latter. The work to part is the interface's, and a margin of under about 0.1 J/m² doesn't settle which would break first.", "notes_on_the_results": {"warnings": ["The first layer's atoms have moved sideways against one another by 1.4 Å in rms, so that layer has turned or rearranged under the rest of the film, and the results are for that structure. In PET-MAD this placing takes 1.29 J/m² to part, against a median of 1.29 for all 16."]}, "run_times": ["search of a film's placings with PET-MAD (96 atoms): 46 s on 16 vCPUs (Intel Xeon).", "r²SCAN+rVV10 relaxation of a slab, 5 runs (24 to 96 atoms): 45 to 253 s each on 16 vCPUs (AMD EPYC, Intel Xeon)."]}